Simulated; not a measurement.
{"formula": "WCoNi2", "space_group": "Cmcm", "property": "plasma frequency and Fermi velocity", "method": {"name": "r²SCAN", "program": "The DFT code and BoltzTraP2 26.3.1", "known_error": "In our tests on 28 metals, its plasma frequencies missed the measured ones by 13% in the median and were mostly too high, most of all in the magnets Fe and FeSn, at 1.7 and 2.6 times the measured."}, "notes": ["BoltzTraP2 interpolated the bands from 1296 irreducible k-points. The sums over the Fermi surface are at 300 K, without spin–orbit coupling. The plasma frequency is Drude's, unscreened. All electrons are taken to have one mean free path λ, which isn't calculated. Correlations that make electrons heavier are left out.", "These are the figures of the magnetic order that is given, and can change much with that order.", "The remaining notes are on the crystal's structure and ground state.", "r²SCAN puts the magnetic metals Cr, Fe and Co too low in energy beside many of their compounds, so one that has been made can seem unstable, most of all where that element is among its competing phases.", "r²SCAN can give a metal moments that are too large, or that the real one lacks, and can choose the wrong order."], "values": {"plasma_frequency_eV": 2.54, "rms_fermi_velocity_1e5_m_per_s": 2.68, "resistivity_times_mean_free_path_1e-16_ohm_m2": 23.1, "lowest_plasma_frequency_eV": 2.04, "highest_plasma_frequency_eV": 3.14, "resistivity_times_mean_free_path_along_best_axis_1e-16_ohm_m2": 16.1, "resistivity_times_mean_free_path_along_worst_axis_1e-16_ohm_m2": 32.8}, "structure": {"cell": {"a": 4.99, "b": 8.869, "c": 4.178}, "sites": [["W", "4c", 0, 0.1742, 0.25], ["Co", "4c", 0, 0.6691, 0.25], ["Ni", "8g", 0.2484, 0.4225, 0.25]], "relaxed_in": "r²SCAN", "starting_structure": "a calculated one from the Alexandria database"}, "ground_state": {"method": "r²SCAN", "program": "dft", "energy_above_hull_meV_per_atom": 73, "magnetic_order": "antiferromagnetic"}, "notes_on_the_results": {"notes": ["The plasma frequency is 3.14 eV along a, 2.32 along b and 2.04 along c, with a root mean square of 2.54. On their own k-mesh, these sums have 0.40 states per eV and atom at the Fermi level.", "The resistivity times λ is 16.1 × 10⁻¹⁶ Ω m² along a, 26.7 along b and 32.8 along c, with a harmonic mean of 23.1."]}, "run_times": {"this_property": ["r²SCAN single point with band energies, 12 runs (16 atoms, 448 k-points, spin-polarised): from 24 s (bands at 80 k-points) to 74 s (bands at 320 k-points) on 16 vCPUs (AMD EPYC), summing to 10 min.", "BoltzTraP2, band interpolation and Boltzmann transport, 4 runs (16 atoms, 22 bands): from 5 s (80 irreducible k-points) to 12 s (1,296 irreducible k-points) on 4 vCPUs (AMD EPYC), summing to 30 s.", "Together these used 2.7 vCPU-hours."]}}